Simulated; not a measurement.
{"title": "The resistivity that dilute F adds to TiSi2", "method": "Plane-wave PAW DFT in our DFT code, at 570 eV with a Fermi–Dirac smearing of 0.1 eV. In a small cell of 96 sites, r²SCAN relaxed each defect from one or more shaken starts with no symmetry, and the lowest end was searched for lower electronic and magnetic states in each functional but LAK, which is run without spin, and only where r²SCAN finds no moment. A moment that gains under 0.01 eV is dropped. That form, and up to two within 0.2 eV of it, were then relaxed with their symmetry held in a large cell of 192 sites at the crystal's own lattice, which chose between them. The resistivity is that of a lone defect in the infinite metal, to all orders in the large cell's self-consistent potential (on 3×3×3 k-points), and is averaged over its equivalent sites and orientations. One at.% is one defect for each 100 of the crystal's atoms. PBEsol, RPBE and LAK take the same structure, scaled to their own volume of the crystal. It's the cold, dilute limit, with no phonons, clusters or Kondo effect, and with no spin–orbit coupling unless that is named.", "our tests": "In our r²SCAN tests on about ten symmetric defects in six good metals, a denser mesh or a smearing of 0.04 eV changed the resistivity by at most 2%, and a cell of half the size by at most 4% (or 5% for one very weak scatterer). On 28 impurities' places, about twice as many fresh starts of the same kinds found nothing lower by more than about 0.01 eV, but other kinds of start often did. The functionals' spread is no bound on the error. Every guest between the sites also had a separate search, which began with it in a host atom's place. That found a lower form for about one in twelve, all in compounds, and their records give that form or tell of it. About half of all the guests between the sites also had a wider search in VASP, which led to a form lower than ours for about 4% of them, so some of the rest probably have one too. Where H, B, C, N, O, F, P, S, Cl or Ar stands for a host atom, it was also searched from farther off that site. That found a lower form or pair at about one site in five, as their records say. Other guests had that search only in a few roomy hosts. About 600 of the searched sites also had a wider search in VASP, which led to a still lower form or pair at about 4% of them, so some of the rest probably have one too.", "lab check": "This method passed its lab check on elemental metals. The main method differed from the measured residual resistivities of 67 solutes and vacancies, in 12 elemental metals, by 30% on average, where our limit for passing is 35%. The 6 vacancies were off by a factor of 1.6 on average (5 too high), and the 12 solutes in cobalt by a factor of 1.6 on average (11 too low). The worst was a magnetic solute, too low by a factor of 4.9 in r²SCAN, but within a quarter in three other functionals. The main method differed from 6 less certain values, among them Ru's only two, by a factor of 2.3 on average. We found no measurement for Rh, Ir or a compound.", "host": {"formula": "TiSi2", "structure": "C54", "space group": "Fddd (70)", "a, b and c in r²SCAN, Å": [4.779, 8.229, 8.523]}, "defects": [{"defect": "F between the sites", "the added resistivity in the dilute limit, in µΩ·cm per at.%, as a mean over directions": {"r²SCAN": 22.2, "PBEsol": 22.6, "RPBE": 22.3, "LAK": 21.8}, "the methods' range, as % of their mean": 4, "that resistivity along each axis, in r²SCAN": {"a": 17.9, "b": 22.9, "c": 25.9}, "that resistivity from the small cell, in r²SCAN": {"relaxed": 21.8}, "the relaxed defect, in r²SCAN": {"nearest atoms' distances from it, Å (and those of their sites in the perfect crystal)": ["1 Si at 1.73 (1.02)", "1 Ti at 1.97 (1.83)", "1 Ti at 2.13 (2.10)"], "largest move of a host atom, Å": 0.83, "swelling of the crystal at a fixed number of sites, Å³, from the stress": 14.9, "Bader charge, e": -0.95, "host atoms' median Bader charges, e": {"Ti": 1.25, "Si": -0.62}}, "search": {"starts": 7, "of which ended in this form": 3, "next lowest ends, in r²SCAN": [{"eV higher, in the large cell": 0.04, "nearest atoms": {"Si": 2}, "shortest distance, Å": 1.76}, {"eV higher, in the large cell": 0.16, "nearest atoms": {"Si": 1, "Ti": 2}, "shortest distance, Å": 1.72}]}, "doubts": ["Some of these results are doubtful; see the notes after them."], "notes_on_the_results": {"doubts": ["A host atom has moved 0.83 Å from its site, so the name says only how the defect began, and the method is less reliable for it."]}}, {"defect": "F bound to a vacancy on the Ti site", "the added resistivity in the dilute limit, in µΩ·cm per at.%, as a mean over directions": {"r²SCAN": 36.1, "PBEsol": 36.3, "RPBE": 35.9, "LAK": 35.6}, "the methods' range, as % of their mean": 2, "that resistivity along each axis, in r²SCAN": {"a": 32.9, "b": 36.9, "c": 38.4}, "that resistivity from the small cell, in r²SCAN": {"relaxed": 35.8, "with the host's atoms left on their sites": 32.8}, "the relaxed defect, in r²SCAN": {"nearest atoms' distances from it, Å (and those of their sites in the perfect crystal)": ["1 Si at 1.75 (1.45)"], "largest move of a host atom, Å": 0.33, "distance from the site's middle, Å": 1.38, "swelling of the crystal at a fixed number of sites, Å³, from the stress": 5.4, "Bader charge, e": -0.93, "host atoms' median Bader charges, e": {"Ti": 1.25, "Si": -0.62}}, "search": {"starts": 7, "of which ended in this form": 3, "next lowest ends, in r²SCAN": [{"eV higher, in the large cell": 0.12, "nearest atoms": {"Si": 1}, "shortest distance, Å": 1.72}, {"eV higher, in the large cell": 0.13, "nearest atoms": {"Si": 1, "Ti": 1}, "shortest distance, Å": 1.72}, {"eV higher, in the small cell": 0.14, "nearest atoms": {"Si": 2}, "shortest distance, Å": 1.85}]}}, {"defect": "F on the Si site", "the added resistivity in the dilute limit, in µΩ·cm per at.%, as a mean over directions": {"r²SCAN": 26.7, "PBEsol": 26.8, "RPBE": 26.9, "LAK": 27.0}, "the methods' range, as % of their mean": 1, "that resistivity along each axis, in r²SCAN": {"a": 24.7, "b": 26.8, "c": 28.8}, "that resistivity from the small cell, in r²SCAN": {"relaxed": 27.1, "with the host's atoms left on their sites": 27.1}, "the relaxed defect, in r²SCAN": {"nearest atoms' distances from it, Å (and those of their sites in the perfect crystal)": ["1 Ti at 2.05 (2.13)", "1 Ti at 2.22 (2.34)"], "largest move of a host atom, Å": 0.22, "distance from the site's middle, Å": 0.55, "swelling of the crystal at a fixed number of sites, Å³, from the stress": 2.3, "Bader charge, e": -0.81, "host atoms' median Bader charges, e": {"Ti": 1.25, "Si": -0.62}}, "search": {"starts": 7, "of which ended in this form": 6, "next lowest ends, in r²SCAN": [{"eV higher, in the large cell": 0.05, "nearest atoms": {"Ti": 3, "Si": 2}, "shortest distance, Å": 2.24}]}}], "where it sits": {"about": "Each place's energy over the lowest one's, in eV, with any host atom that it replaces returned to the crystal. Vibrations are left out, and this doesn't say how much dissolves. The energies depend on the host's chemical potentials, and are given at the two outer bounds, where one of its own point defects costs nothing. A compound that forms a second phase first can stop an eV or more short of either. A functional is left out if those defects lack it, or if in it they would form by themselves. A place that is lowest at both bounds is lowest at any composition, and otherwise these don't settle it.", "at the bound that is rich in Ti": {"between the sites": {"r²SCAN": 1.28, "PBEsol": 1.19, "RPBE": 1.32}, "bound to a vacancy on the Ti site": {"r²SCAN": 3.65, "PBEsol": 3.49, "RPBE": 3.35}, "on the Si site": {"r²SCAN": 0.0, "PBEsol": 0.0, "RPBE": 0.0}}, "at the bound that is rich in Si": {"between the sites": {"r²SCAN": 1.29, "PBEsol": 1.23, "RPBE": 1.34}, "bound to a vacancy on the Ti site": {"r²SCAN": 0.0, "PBEsol": 0.0, "RPBE": 0.0}, "on the Si site": {"r²SCAN": 1.84, "PBEsol": 1.8, "RPBE": 1.7}}, "halfway between those": {"between the sites": {"r²SCAN": 0.36, "PBEsol": 0.31, "RPBE": 0.48}, "bound to a vacancy on the Ti site": {"r²SCAN": 0.9, "PBEsol": 0.84, "RPBE": 0.83}, "on the Si site": {"r²SCAN": 0.0, "PBEsol": 0.0, "RPBE": 0.0}}}, "series": ["The resistivity of F between the sites in conductors for wiring", "The resistivity of foreign atoms between the sites of TiSi2", "The resistivity of F in place of an atom in conductors for wiring", "The resistivity of foreign atoms on the Ti site of TiSi2", "The resistivity of foreign atoms on the Si site of TiSi2"], "structures, in r²SCAN": {"crystal": {"primitive vectors, Å": [[2.3894, 4.1146, 0.0], [-2.3894, 4.1146, 0.0], [2.3894, 0.0, 4.2614]], "atoms, Å": ["Ti 1.1947 6.172 2.1307", "Ti 0 4.1146 0", "Si 1.1947 0.7206 2.1307", "Si 1.1947 3.394 2.1307", "Si 0 1.3367 0", "Si 0 6.8926 0"], "supercell, in primitive vectors": [[2, 0, 2], [-4, 2, 2], [2, -4, -2]]}, "F between the sites": {"place in the crystal, Å": [-1.511, 3.151, 0.371], "nearest atoms, from there": ["F 0 0 0", "Si -1.53 -0.794 -0.081", "Ti 1.597 1.083 -0.39", "Ti 0.347 -1.115 1.782", "Si 1.608 -2.061 -0.364", "Si 0.351 1.874 1.841", "Si -0.926 2.485 -0.393", "Si 0.388 0.259 -2.645", "Si -2.196 0.351 1.878", "Si 2.723 0.243 1.763", "Ti -0.879 -3.224 -0.37", "Si 0.29 -2.337 -2.47", "Ti -2.106 -1.117 -2.501", "Ti -3.306 0.969 -0.357", "Si -2.04 1.632 -2.475", "Si -2.081 -2.478 1.766", "Ti 2.697 -1.084 -2.491", "Ti 0.335 3.001 -2.487", "Si 3.913 -0.376 -0.369", "Si -3.499 -1.989 -0.442", "Ti -2.071 3.028 1.763", "Si 2.76 -2.424 1.788", "Si 2.757 1.714 -2.52", "Ti -0.862 0.976 3.899", "Si 1.531 3.809 -0.38", "Si 1.525 -0.365 3.9", "Si 0.338 -3.895 1.775"]}, "F bound to a vacancy on the Ti site": {"place in the crystal, Å": [1.195, 6.172, 2.131], "nearest atoms, from there": ["F 1.14 -0.689 0.35", "Si -1.087 0.63 -2.028", "Si -1.152 -0.634 2.123", "Si 1.108 -0.701 -2.262", "Si 1.11 0.888 2.241", "Si -2.332 -1.366 -0.004", "Si -2.358 1.336 0.019", "Si 0.014 2.76 -0.01", "Si 2.491 1.547 -0.07", "Si -0.079 -3.032 -0.01", "Si 2.657 -1.517 0.08", "Ti 1.177 -2.077 2.13", "Ti -1.187 2.091 2.16", "Ti 1.206 2.084 -2.167", "Ti -1.189 -2.103 -2.163", "Si 1.199 -3.298 -2.118", "Si -1.228 -3.345 2.135", "Si -1.186 3.371 -2.12", "Si 1.194 3.436 2.103", "Si 3.551 0.687 -2.141", "Si -3.56 -0.73 -2.123", "Si -3.572 0.723 2.14", "Si 3.62 -0.711 2.167", "Si -0.018 -1.316 4.26", "Si -0.016 1.323 -4.259", "Si -0.011 -1.338 -4.319", "Si -0.036 1.334 4.333"]}, "F on the Si site": {"place in the crystal, Å": [1.195, 0.721, 2.131], "nearest atoms, from there": ["F -0.453 0.059 0.298", "Ti -1.18 -0.671 2.069", "Ti 1.176 -0.697 -2.131", "Ti -2.304 1.247 -0.005", "Si -1.282 0.639 -2.303", "Si 1.351 0.665 2.281", "Si 0.02 2.747 -0.012", "Si 2.362 -1.411 -0.005", "Ti -0.014 -2.752 -0.002", "Ti 2.416 1.357 0.01", "Si -2.525 -1.594 0.001", "Si -1.177 -1.99 -2.126", "Si 1.173 2.025 -2.114", "Si 1.194 -2.038 2.13", "Si -1.215 2.148 2.163", "Ti 1.199 3.37 2.119", "Ti -1.196 3.378 -2.128", "Si -3.579 0.612 2.109", "Si 3.589 0.622 -2.128", "Ti -3.585 -0.712 -2.143", "Ti 3.595 -0.715 2.137", "Si -1.192 -3.492 2.129", "Si 1.189 -3.498 -2.125", "Ti -0.006 1.339 4.268", "Si -0.006 -1.434 4.254", "Ti 0.008 1.352 -4.3", "Si 0.005 -1.433 -4.284"]}}, "run_times": ["r²SCAN relaxation of the perfect crystal in our DFT code (6 atoms): 26 s on 8 vCPUs (AMD EPYC).", "r²SCAN relaxations from several starts, without symmetry, in our DFT code, 3 runs (96 to 97 atoms): 2,426 to 2,989 s each on 16 vCPUs (AMD EPYC).", "r²SCAN relaxation in our DFT code, 8 runs (192 to 193 atoms): 327 to 882 s each on 16 vCPUs (AMD EPYC).", "r²SCAN search for lower electronic states in our DFT code, 3 runs (96 to 97 atoms): 608 to 737 s each on 16 vCPUs (AMD EPYC).", "PBEsol stresses of the perfect crystal, for its volume, in our DFT code (6 atoms): 46 s on 8 vCPUs (AMD EPYC).", "PBEsol search for lower electronic states in our DFT code, 3 runs (96 to 97 atoms): 352 to 403 s each on 16 vCPUs (AMD EPYC).", "RPBE stresses of the perfect crystal, for its volume, in our DFT code (6 atoms): 32 s on 8 vCPUs (AMD EPYC).", "RPBE search for lower electronic states in our DFT code, 3 runs (96 to 97 atoms): 341 to 379 s each on 16 vCPUs (AMD EPYC).", "r²SCAN residual resistivity in our DFT code, 8 runs (96 to 193 atoms): 274 to 645 s each on 16 vCPUs (AMD EPYC).", "PBEsol residual resistivity in our DFT code, 3 runs (192 to 193 atoms): 437 to 466 s each on 16 vCPUs (AMD EPYC).", "RPBE residual resistivity in our DFT code, 3 runs (192 to 193 atoms): 337 to 502 s each on 16 vCPUs (AMD EPYC).", "LAK stresses of the perfect crystal, for its volume, in our DFT code (6 atoms): 49 s on 8 vCPUs (AMD EPYC).", "LAK residual resistivity in our DFT code, 3 runs (192 to 193 atoms): 507 to 657 s each on 16 vCPUs (AMD EPYC).", "r²SCAN single point on the perfect supercell in our DFT code, 2 runs (96 to 192 atoms): 23 to 41 s each on 16 vCPUs (AMD EPYC).", "PBEsol single point on the perfect supercell in our DFT code (192 atoms): 27 s on 16 vCPUs (AMD EPYC).", "RPBE single point on the perfect supercell in our DFT code (192 atoms): 26 s on 16 vCPUs (AMD EPYC).", "r²SCAN stresses of the perfect crystal, for its volume, in our DFT code (6 atoms): 47 s on 8 vCPUs (AMD EPYC)."]}